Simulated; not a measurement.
{"formula": "CeCu2Si2", "space_group": "I4/mmm", "property": "orbital make-up of the electronic states", "method": {"name": "r²SCAN, with Löwdin's projections of the states", "program": "our DFT code", "known_error": "In our tests on 61 crystals, our DFT code and VASP agreed within 0.05 eV on a centre and 1 point on a share nine times in ten, but another choice of orbitals often changes a share by 10 to 60% of itself, and typically moves a centre by 0.1 eV, or by 0.3 for an early metal's d and 0.7 for a metal's p."}, "notes": ["Our DFT code projects the states on free atoms' orbitals, made orthogonal by Löwdin's method, and our own script averages over energy, so counts and shares are approximate.", "A shell's centre is the mean energy of the middle 80% of its filled states, over all its element's atoms, and its marks are the means around their 10% and 90% points. Its count includes its share of the bonds, so a formally empty shell has one too.", "Energies are from the Fermi level, and states are counted down to −12 eV, or −17 for Ce 5d and Si 3p. A shell may have gaps between its marks, so its centre is a mean and needn't be a level. Weight in a distant band can pull a mark far out, and the centre too.", "Densities of states are of both spins, and are converged to about 5%, except beside narrow peaks and in dips. Those at the Fermi level are averaged over about 0.1 eV, so beside a steep edge they take in its tail.", "The rest of the states lies in shells that aren't named, such as most elements' outer s, or in no orbital, as between the atoms. Most metals' empty p shells aren't projected on, so their neighbours' counts and shares take in part of that weight.", "The d shell of Ce is wide enough to take in part of the neighbours' states, so its weight in the filled states and at the Fermi level can be too high.", "These states are calculated without spin–orbit coupling, which would split Ce 4f.", "The remaining notes are on the crystal's structure and ground state.", "r²SCAN leaves the 4f electron of trivalent Ce at the Fermi level, which can make an insulator a metal. A partly filled 4f shell has several states in r²SCAN, and a calculation can end in one that is up to 0.1 eV per atom above the lowest.", "r²SCAN can give a metal moments that are too large, or that the real one lacks, and can choose the wrong order."], "values": {"filled_shells": {"Ce 5d": {"electrons_per_atom": 2.5, "centre_eV": -2.94, "lower_mark_eV": -8.2, "upper_mark_eV": -0.6}, "Ce 4f": {"electrons_per_atom": 1.1, "centre_eV": -0.47, "lower_mark_eV": -2.4, "upper_mark_eV": -0.1}, "Cu 3d": {"electrons_per_atom": 9.7, "centre_eV": -3.73, "lower_mark_eV": -4.7, "upper_mark_eV": -2.5}, "Si 3p": {"electrons_per_atom": 3.1, "centre_eV": -3.35, "lower_mark_eV": -6.4, "upper_mark_eV": -1.0}}, "states_at_the_fermi_level_per_eV_per_atom": 0.42, "mean_states_per_eV_per_atom_in_ranges_from_the_fermi_level": {"−1.5 to 0 eV": 0.53, "−0.3 to 0 eV": 0.49, "0 to 0.3 eV": 0.33, "0 to 1.5 eV": 1.61}, "shares_at_the_fermi_level_percent": {"Ce 4f": 57, "Si 3p": 17, "Ce 5d": 15, "Cu 3d": 6, "the rest": 5}, "states_at_the_fermi_level_per_eV_per_atom_of_its_element": {"Ce 5d": 0.32, "Ce 4f": 1.22, "Cu 3d": 0.059, "Si 3p": 0.18}}, "structure": {"cell": {"a": 4.065, "c": 9.925}, "sites": [["Ce", "2a", 0, 0, 0], ["Cu", "4d", 0, 0.5, 0.25], ["Si", "4e", 0, 0, 0.3789]], "relaxed_in": "r²SCAN", "starting_structure": "a measured one from the Crystallography Open Database"}, "ground_state": {"method": "r²SCAN", "program": "our DFT code", "energy_above_hull_meV_per_atom": 0, "magnetic_order": "antiferromagnetic"}, "notes_on_the_results": {"notes": ["Within 1.5 eV of the Fermi level the density of states, per eV and atom and averaged over about 0.1 eV, is highest (4.24) at +1.40 eV. Within 1.5 eV of the Fermi level it is lowest (0.32) at +0.15 eV."]}, "run_times": {"this_property": ["Our DFT code, r²SCAN single point with density of states (10 atoms, 10×10×10 k-mesh, 18×18×18 k-mesh for the density of states, spin-polarised): 4.8 min on 16 vCPUs (AMD EPYC)."]}}